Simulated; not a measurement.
{"formula": "V2CrIr5", "space_group": "Pbam", "property": "relaxed structure and formation energy", "method": {"name": "r²SCAN", "program": "dft", "known_error": "On magnetic metals in our tests, it missed measured formation enthalpies by 0.08 eV per atom and volumes by 2% on average. Its competing phases and elements may have used any of our builds. Put on one zero, their energies agreed within 0.13 meV per atom in nine of ten, but about one magnetic run in fifty ended in another state."}, "notes": ["A learned potential took the relaxation's first steps, and DFT finished it. No distortion of lower symmetry was looked for, except any that an order of spins or orbitals brings, so the crystal may be unstable against one.", "The values with spin–orbit coupling rest on a further run, with no atom moved and the spins started along c. All the others leave it out.", "The hull is built from a list of measured and predicted phases of these elements, in the same method. Most of those were relaxed by a learned potential and then loosely by DFT, which in a few left the potential's cell as it was.", "In our tests the cohesive energies of 22 transition metals missed by 0.4 eV per atom on average, and a compound carries its elements' errors in proportion.", "The states at the Fermi level are averaged over about 0.1 eV.", "A label such as Ir1 counts that element's sites, in the structure's order.", "The formation energy is relative to bcc V, antiferromagnetic bcc Cr and fcc Ir.", "Our list of phases has no other structure of this formula, so none was compared.", "r²SCAN puts the magnetic metals Cr, Fe and Co too low in energy beside many of their compounds, so one that has been made can seem unstable, most of all where that element is among its competing phases. In our tests, the formation energies of CoSb, Co₂P, Zr₂Co, HfCo₂, FeGe, FeSi and Cr₃Si lay about 0.1 to 0.2 eV per atom above measured ones, but those of Pt's alloys with Cr or Fe (CrPt₃, FePt, FePt₃ and Fe₃Pt) lay about as far below.", "r²SCAN can give a metal moments that are too large, or that the real one lacks, and can choose the wrong order."], "values": {"formation_energy_eV_per_atom": -0.473, "energy_above_hull_meV_per_atom": 19, "cohesive_energy_eV_per_atom": 6.53, "band_gap_eV": 0.0, "states_at_fermi_level_per_eV_per_atom": 0.43, "unenhanced_sommerfeld_coefficient_mJ_per_K2_per_mol_of_atoms": 1.02, "density_g_per_cm3": 16.81, "volume_Å3_per_atom": 13.77, "magnetic_order": "antiferromagnetic", "kind_of_order_is_decided_in_this_method": true, "net_moment_μB_per_formula_unit": 0.0, "formation_energy_with_spin_orbit_eV_per_atom": -0.473, "band_gap_with_spin_orbit_eV": 0.0, "states_at_fermi_level_with_spin_orbit_per_eV_per_atom": 0.44, "dimensions_of_bonding": 3, "is_polar": false, "nearest_neighbours_Å": {"V–Ir": 2.63, "Cr–Ir": 2.65}, "neighbours": {"V": "10 Ir at 2.63 to 2.74 Å and 2 Cr at 2.78 Å [cuboctahedron]", "Cr": "8 Ir (4 at 2.65 and 4 at 2.68 Å) and 4 V at 2.78 Å [cuboctahedron]", "Ir1": "4 V at 2.67 Å, 6 Ir (2 at 2.68 and 4 at 2.71 Å) and 2 Cr at 2.68 Å [cuboctahedron]", "Ir2": "4 V at 2.63 to 2.74 Å, 2 Cr at 2.65 Å and 6 Ir at 2.71 Å [cuboctahedron]", "Ir3": "4 V (2 at 2.64 and 2 at 2.70 Å), 7 Ir (3 at 2.68 and 4 at 2.71 Å) and 1 Cr at 2.68 Å [cuboctahedron]"}, "shortest_distances_of_other_pairs_Å": {"V–V": 3.7, "Cr–Cr": 3.84}, "lowest_mixture_of_other_formulas": [{"formula": "VIr3", "space_group": "P6_3/mmc", "share_of_atoms": 0.75, "formation_energy_eV_per_atom": -0.554, "structure_is_from": "the Materials Project"}, {"formula": "VIr", "space_group": "Cmmm", "share_of_atoms": 0.125, "formation_energy_eV_per_atom": -0.605, "structure_is_from": "the Materials Project"}, {"formula": "Cr", "share_of_atoms": 0.125}], "energy_above_that_mixture_meV_per_atom": 19}, "structure": {"cell": {"a": 5.361, "b": 10.708, "c": 3.837}, "sites": [["V", "4g", 0.228, 0.3701, 0], ["Cr", "2b", 0, 0, 0.5], ["Ir", "2d", 0, 0.5, 0.5], ["Ir", "4g", 0.2379, 0.1221, 0], ["Ir", "4h", 0.0117, 0.7498, 0.5]], "relaxed_in": "r²SCAN", "before_relaxation": {"source": "a calculated one from the Alexandria database", "space_group": "Pbam", "cell": {"a": 5.393, "b": 10.769, "c": 3.829}, "sites": [["V", "4g", 0.2436, 0.3753, 0], ["Cr", "2b", 0, 0, 0.5], ["Ir", "2d", 0, 0.5, 0.5], ["Ir", "4g", 0.2367, 0.1206, 0], ["Ir", "4h", 0.0115, 0.7524, 0.5]]}}, "notes_on_the_results": {"notes": ["The VIr₃ in the mixture lies 19 meV per atom below a measured form, which is in space group Pm-3m (COD 1538096)."]}, "run_times": {"relaxation_and_ground_state": ["The learned potential PET-OMat, first guess at the structure, which DFT may not use (16 atoms): 8 s on 4 vCPUs (AMD EPYC).", "r²SCAN single point, 2 runs (16 atoms): 40 s (48 k-points, spin-polarised) and 45 s (216 k-points, light settings) on 4 vCPUs (Intel Xeon).", "r²SCAN single point, 12 runs (spin-polarised): from 7 s (16 atoms, 216 k-points, light settings) to 93 s (32 atoms, 108 k-points, light settings) on 16 vCPUs, summing to 9.7 min.", "r²SCAN relaxation, 4 runs (spin-polarised): from 37 s (16 atoms, 180 k-points, 6 steps) to 1.9 min (32 atoms, 210 k-points, 4 steps) on 16 vCPUs (Intel Xeon), summing to 4.8 min.", "r²SCAN single point (16 atoms, 216 k-points, spin-polarised, light settings): 45 s on 16 vCPUs (Intel Xeon).", "r²SCAN single point with band energies (32 atoms, 210 k-points, bands at 126 k-points, spin-polarised): 3.0 min on 16 vCPUs (Intel Xeon).", "r²SCAN single point with density of states (32 atoms, 54 k-points, 432-point k-mesh for the density of states, spin-polarised): 53 s on 16 vCPUs (Intel Xeon).", "r²SCAN+SOC single point with density of states (32 atoms, 54 k-points, 432-point k-mesh for the density of states): 9.3 min on 16 vCPUs (Intel Xeon).", "Together these used 7.7 vCPU-hours."]}}